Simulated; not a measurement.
{"formula": "Y6Ir2Sn", "space_group": "Immm", "property": "Bader charges", "method": {"name": "r²SCAN, with Bader's analysis of the density", "program": "our DFT code", "known_error": "In our tests on over 100 crystals, our DFT code's and VASP's mean charges of an element differed by 0.01 e in the median, and by about 0.3 e at most, in perchlorates, where our DFT code's match a calculation with all the electrons."}, "notes": ["Sites are numbered by element in the order of the structure's list, and are given only where an element's atoms differ by 0.05 e or more.", "A Bader charge is not an oxidation state: in a salt it's usually smaller, and in an alloy it also counts how the atoms share the space.", "Our own script averages the atoms' charges, and gives any maximum of the density on a bond between two like atoms of a non-metal or metalloid to those atoms.", "Electrons between the atoms, as in an electride, count as an atom's unless the density has a maximum there.", "The values leave out spin–orbit coupling."], "structure": {"cell": {"a": 9.516, "b": 9.699, "c": 10.307}, "sites": [["Y", "8l", 0, 0.2938, 0.2371], ["Y", "8m", 0.1885, 0, 0.1705], ["Y", "8n", 0.2831, 0.3184, 0], ["Ir", "4g", 0, 0.165, 0], ["Ir", "4i", 0, 0, 0.3732], ["Sn", "2b", 0, 0.5, 0.5], ["Sn", "2d", 0.5, 0, 0.5]], "relaxed_in": "r²SCAN", "starting_structure": "a calculated one from the Alexandria database"}, "values": {"mean_charges_e": {"Y": 1.24, "Ir": -2.62, "Sn": -2.21}, "charges_of_unlike_sites_e": {"Y1": 0.94, "Y2": 1.38, "Y3": 1.41, "Sn1": -2.45, "Sn2": -1.97}, "mean_basin_volumes_Å3": {"Y": 20.8, "Ir": 33.9, "Sn": 45.2}}, "ground_state": {"method": "r²SCAN", "program": "our DFT code", "energy_above_hull_meV_per_atom": 44, "magnetic_order": "none"}, "run_times": {"this_property": ["Our DFT code, r²SCAN single point with Bader charges (18 atoms, 192 k-points): 21 s on 16 vCPUs (Intel Xeon)."]}}